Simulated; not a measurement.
{"formula": "La8Zn2Al", "space_group": "C2/m", "property": "plasma frequency and Fermi velocity", "method": {"name": "r²SCAN", "program": "The DFT code and BoltzTraP2 26.3.1", "known_error": "In our tests on 28 metals, its plasma frequencies missed the measured ones by 13% in the median and were mostly too high, most of all in the magnets Fe and FeSn, at 1.7 and 2.6 times the measured."}, "notes": ["BoltzTraP2 interpolated the bands from 1376 irreducible k-points. The sums over the Fermi surface are at 300 K, without spin–orbit coupling. The plasma frequency is Drude's, unscreened. All electrons are taken to have one mean free path λ, which isn't calculated. Correlations that make electrons heavier are left out."], "values": {"plasma_frequency_eV": 2.5, "rms_fermi_velocity_1e5_m_per_s": 2.8, "resistivity_times_mean_free_path_1e-16_ohm_m2": 23.4, "lowest_plasma_frequency_eV": 2.3, "highest_plasma_frequency_eV": 2.8, "resistivity_times_mean_free_path_along_best_axis_1e-16_ohm_m2": 19.6, "resistivity_times_mean_free_path_along_worst_axis_1e-16_ohm_m2": 28.2}, "structure": {"cell": {"a": 18.705, "b": 5.121, "c": 7.799, "beta": 113.5}, "sites": [["La", "4i", 0.086, 0, 0.4612], ["La", "4i", 0.1745, 0, 0.9848], ["La", "4i", 0.3089, 0, 0.6934], ["La", "4i", 0.4751, 0, 0.2326], ["Zn", "4i", 0.3246, 0, 0.3178], ["Al", "2a", 0, 0, 0]], "relaxed_in": "r²SCAN", "starting_structure": "a calculated one from the Alexandria database"}, "ground_state": {"method": "r²SCAN", "program": "dft", "energy_above_hull_meV_per_atom": 31, "magnetic_order": "none"}, "notes_on_the_results": {"notes": ["The plasma frequency is 2.80 eV at 3° from the normal to the bc plane, 2.36 along b and 2.30 at 3° from c, with a root mean square of 2.50. On their own k-mesh, these sums have 0.95 states per eV and atom at the Fermi level.", "The resistivity times λ is 19.6 × 10⁻¹⁶ Ω m² at 2° from the normal to the bc plane, 23.7 along b and 28.2 at 2° from c, with a harmonic mean of 23.4."]}, "run_times": {"this_property": ["r²SCAN single point with band energies, 7 runs (11 atoms, 135 k-points): from 14 s (bands at 176 k-points) to 72 s (bands at 1,376 k-points) on 16 vCPUs (AMD EPYC), summing to 3.6 min.", "BoltzTraP2, band interpolation and Boltzmann transport, 4 runs (11 atoms, 9 bands): from 2 s (70 irreducible k-points) to 7 s (1,376 irreducible k-points) on 4 vCPUs (AMD EPYC), summing to 13 s.", "Together these used 59 vCPU-minutes."]}}